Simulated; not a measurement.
{"formula": "Fe4Ga", "space_group": "I4/m", "property": "Bader charges", "method": {"name": "r²SCAN, with Bader's analysis of the density", "program": "our DFT code", "known_error": "In our tests on over 100 crystals, our DFT code's and VASP's mean charges of an element differed by 0.01 e in the median, and by about 0.3 e at most, in perchlorates, where our DFT code's match a calculation with all the electrons."}, "notes": ["A Bader charge is not an oxidation state: in a salt it's usually smaller, and in an alloy it also counts how the atoms share the space.", "Our own script averages the atoms' charges, and gives any maximum of the density on a bond between two like atoms of a non-metal or metalloid to those atoms.", "Electrons between the atoms, as in an electride, count as an atom's unless the density has a maximum there.", "The remaining notes are on the crystal's structure and ground state.", "r²SCAN puts the magnetic metals Cr, Fe and Co too low in energy beside many of their compounds, so one that has been made can seem unstable, most of all where that element is among its competing phases.", "r²SCAN can give a metal moments that are too large, or that the real one lacks, and can choose the wrong order."], "caution": "The crystal's structure or ground state is in some doubt; see the notes after the results.", "values": {"mean_charges_e": {"Fe": 0.02, "Ga": -0.08}, "mean_basin_volumes_Å3": {"Fe": 12.0, "Ga": 13.1}}, "structure": {"cell": {"a": 5.58, "c": 3.917}, "sites": [["Fe", "8h", 0.2018, 0.4008, 0], ["Ga", "2a", 0, 0, 0]], "relaxed_in": "r²SCAN", "starting_structure": "a calculated one from the Alexandria database"}, "ground_state": {"method": "r²SCAN", "program": "our DFT code", "energy_above_hull_meV_per_atom": 69, "magnetic_order": "ferromagnetic"}, "notes_on_the_results": {"notes": ["The remaining notes are on the crystal's structure and ground state.", "Learned potentials relaxed some other structures of this formula and put them higher, and DFT didn't calculate them, so one may still be lower."]}, "run_times": {"this_property": ["Our DFT code, r²SCAN single point with Bader charges (5 atoms, 2,048 k-points, spin-polarised): 25 s on 16 vCPUs (AMD EPYC)."]}}